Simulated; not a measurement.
{"formula": "Y4GeAs3", "space_group": "Pm-3m", "property": "optical response and colour of a metal", "method": {"name": "r²SCAN", "program": "dft", "known_error": "In our tests on 21 metals, its reflectance near 633 nm missed the measured one by 4 percentage points in the median, but by 19 to 28 in copper, TiN and AuAl₂, and in an earlier test by 38 in VN."}, "notes": ["The spectrum is that of independent particles, without local fields or spin–orbit coupling. The free electrons' damping isn't calculated, but taken as 0.1 eV. The transitions between bands are smeared by 0.1 eV, and their lifetimes, which would smooth peaks and dips, are left out.", "A reflectance is a flat surface's at normal incidence, and the colour is that of its mirror reflection in daylight. They and ε are means over polarisations. The film is free-standing and has that mean ε, and the sunlight is AM1.5G. The sphere is far smaller than the wavelength, and a value for a range is a mean over photon energy. The dip is the lowest clear local minimum from 390 to 750 nm, and its place is only rough.", "The lowest plasmon is taken as the first energy at which ε₁ rises through zero with an ε₂ under 2, or under 5 if that zero is sharp. The strongest peak of energy loss can lie far higher. Over 8 eV ε₁ often grazes zero, so the plasmon can be many eV wide, and another zero could have counted. Its energy hasn't been tested against measurement."], "structure": {"cell": {"a": 5.835}, "sites": [["Y", "1a", 0, 0, 0], ["Y", "3c", 0, 0.5, 0.5], ["Ge", "1b", 0.5, 0.5, 0.5], ["As", "3d", 0.5, 0, 0]], "relaxed_in": "r²SCAN", "starting_structure": "a calculated one from the Alexandria database"}, "values": {"unscreened_plasma_energy_of_free_electrons_eV": 3.3, "lowest_plasmon_eV": 16.06, "interband_onset_eV": null, "reflectance_percent": {"450 nm": 30, "550 nm": 31, "633 nm": 32, "650 nm": 33}, "permittivity_at_633_nm": {"ε1": 4.3, "ε2": 8.0}, "dip_in_reflectance": {"wavelength_nm": 490, "reflectance_percent": 30}, "interband_ε2": {"0.5 eV": 29, "0.75 eV": 22, "1 eV": 9.7, "1.25 eV": 8.9, "1.5 eV": 9.1, "2 eV": 7.8, "3 eV": 7.7, "5 eV": 8.9}, "colour_CIELAB": {"L*": 63, "a*": 1, "b*": 1, "C*": 2}, "sunlight_absorbed_by_an_opaque_piece_percent": 61, "daylight_through_a_10_nm_film_percent": 48, "absorption_of_a_small_sphere_in_water_um2_per_um3": {"400 to 700 nm": 15, "700 to 1350 nm": 11}, "mean_interband_ε2_from_800_to_2500_nm": 15}, "ground_state": {"method": "r²SCAN", "program": "dft", "energy_above_hull_meV_per_atom": 60, "magnetic_order": "none"}, "notes_on_the_results": {"notes": ["The mean ε₁ first rises through zero at 1.15 eV, but with an ε₂ of 9.2 that is too damped to count as a plasmon. The lowest zero that is sharp, or has little loss, is the plasmon at 16.06 eV.", "Up to 8 eV, the mean ε₂ of the transitions between bands has local peaks of 29 at 0.6 eV, 9.4 at 4.1 eV and 7.4 at 7.8 eV. It is already over 1 at 0.3 eV, the lowest energy that is looked at, so no onset is given. A clear window, in which it stays under 1 just above the plasmon, is looked for only where the plasmon lies under 5 eV.", "The absorption of a small sphere of it in water has no strong, clear peak between 0.5 and 5 eV, but rises to 45 μm² per μm³ by 5 eV. The sphere's plasmon needs ε₁ near −3.5 and a small ε₂."]}, "run_times": {"this_property": ["r²SCAN single point with independent-particle optics (8 atoms, 500 k-points, 128 bands, k·p interpolation between the k-points): 46 s on 4 vCPUs (AMD EPYC)."]}}